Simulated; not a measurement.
{"formula": "Sc2S3", "space_group": "R-3", "property": "phonon spectrum", "method": {"name": "harmonic phonons by finite displacements in r²SCAN", "program": "The DFT code for the forces and phonopy 4.13 for the interpolation, with our own scripts for the force constants and sums", "known_error": "In our tests of r²SCAN on insulators without moments, the highest optical frequency at Γ, without any longitudinal shift, was typically 1.3% from the measured one (91 crystals) and the entropy at 298 K 1.2% (62), with nine in ten within about 6 and 4%, but one soft polar mode was 30% too low."}, "notes": ["The force constants are from frozen waves at 4 distinct wavevectors, on a superlattice that is at least 12 Å across.", "The LO–TO splitting is from Born charges and ε∞ found by perturbation theory with r²SCAN.", "The optical frequencies at Γ are without the shift of the longitudinal modes.", "The sums over the modes are given whether or not the crystal survives to each temperature, and leave out anharmonicity and thermal expansion.", "An instability between the calculated wavevectors could be missed, as could a weak one to a uniform strain.", "The Debye temperature is that of a Debye spectrum with the same mean frequency, and can lie far from the usual one, which rests on the sound waves.", "The dispersion's lines are in the reciprocal axes of the conventional cell, and run from Γ up to the wave that doubles the primitive cell. A point with * is interpolated, which is least sure for the lowest branches, and can make a real mode imaginary. At ζ = 0 the longitudinal modes have their shift for that direction.", "Wavevectors q are in the reciprocal axes of the conventional cell.", "The remaining notes are on the crystal's structure and ground state.", "The gap in r²SCAN is typically 20 to 30% too narrow, by our tests."], "caution": "The crystal's structure or ground state is in some doubt; see the notes after the results.", "structure": {"cell": {"a": 6.425, "c": 18.255}, "sites": [["Sc", "3a", 0, 0, 0], ["Sc", "3b", 0, 0, 0.5], ["Sc", "6c", 0, 0, 0.1816], ["S", "18f", 0.0121, 0.3202, 0.0884]], "relaxed_in": "r²SCAN", "starting_structure": "a calculated one from the Alexandria database"}, "values": {"has_imaginary_modes": false, "highest_frequency_cm-1": 407, "optical_frequencies_at_gamma_cm-1": [131, 138, 138, 158, 185, 185, 188, 188, 204, 215, 215, 245, 245, 250, 250, 254, 254, 267, 267, 270, 303, 303, 304, 304, 311, 350, 353], "highest_longitudinal_frequency_at_gamma_cm-1": 407, "frequencies_at_zone_boundary_cm-1": {"q = (0, 0, 3/2)": [69, 69, 124, 126, 126, 130, 151, 184, 184, 190, 190, 223, 223, 235, 235, 240, 248, 250, 256, 256, 268, 268, 273, 301, 301, 301, 304, 304, 387, 404], "q = (0, 1/2, 1)": [71, 106, 115, 122, 128, 133, 137, 157, 172, 178, 196, 200, 213, 221, 236, 243, 244, 246, 258, 270, 274, 280, 292, 295, 304, 309, 326, 328, 350, 377], "q = (1/2, 0, 1/2)": [80, 105, 109, 120, 136, 138, 156, 161, 166, 182, 203, 206, 210, 221, 224, 238, 241, 244, 249, 262, 270, 282, 292, 299, 309, 312, 318, 321, 365, 388]}, "dispersion_cm-1": {"(ζ, 0, 0)": {"ζ = 0": [0, 0, 0, 131, 138, 139, 158, 185, 188, 188, 194, 204, 215, 215, 245, 250, 250, 254, 254, 258, 267, 270, 296, 303, 304, 304, 311, 350, 353, 403], "ζ = 3/4*": [76, 84, 112, 121, 132, 142, 144, 168, 177, 188, 197, 207, 213, 223, 229, 236, 251, 252, 257, 264, 271, 277, 290, 299, 303, 306, 311, 321, 369, 390], "ζ = 3/2": [71, 106, 115, 122, 128, 133, 137, 157, 172, 178, 196, 200, 213, 221, 236, 243, 244, 246, 258, 270, 274, 280, 292, 295, 304, 309, 326, 328, 350, 377]}, "(ζ, ζ, 0)": {"ζ = 0": [0, 0, 0, 131, 138, 139, 158, 185, 188, 188, 194, 204, 215, 215, 245, 250, 250, 254, 254, 258, 267, 270, 296, 303, 304, 304, 311, 350, 353, 403], "ζ = 1/3*": [92, 102, 112, 117, 121, 130, 146, 163, 177, 182, 190, 213, 219, 223, 229, 238, 245, 248, 257, 262, 262, 279, 283, 290, 303, 309, 312, 347, 355, 385], "ζ = 1/2": [71, 106, 115, 122, 128, 133, 137, 157, 172, 178, 196, 200, 213, 221, 236, 243, 244, 246, 258, 270, 274, 280, 292, 295, 304, 309, 326, 328, 350, 377]}, "(0, 0, ζ)": {"ζ = 0": [0, 0, 0, 132, 138, 138, 158, 185, 185, 188, 188, 215, 215, 241, 245, 245, 250, 254, 254, 267, 267, 270, 274, 303, 303, 304, 304, 338, 353, 407], "ζ = 3/4*": [48, 48, 82, 130, 133, 133, 156, 183, 183, 190, 190, 218, 218, 241, 243, 243, 248, 252, 252, 266, 269, 269, 272, 302, 302, 304, 304, 312, 376, 406], "ζ = 3/2": [69, 69, 124, 126, 126, 130, 151, 184, 184, 190, 190, 223, 223, 235, 235, 240, 248, 250, 256, 256, 268, 268, 273, 301, 301, 301, 304, 304, 387, 404]}}, "density_of_states": {"bin_width_cm-1": 25, "percent_of_modes": [0, 0, 2, 4, 7, 10, 5, 8, 10, 12, 12, 10, 12, 3, 3, 3, 0]}, "mean_frequency_cm-1": 226, "mean_frequency_by_element_cm-1": {"Sc": 209, "S": 238}, "debye_temperature_of_the_mean_frequency_K": 434, "widest_gap_cm-1": 0, "zero_point_energy_meV_per_atom": 42.1, "vibrational_free_energy_meV_per_atom": {"50 K": 42, "100 K": 40, "200 K": 27, "298 K": 5, "600 K": -105, "1000 K": -309}, "vibrational_entropy_J_per_K_mol_atoms": {"50 K": 1.4, "100 K": 6.4, "200 K": 17.6, "298 K": 26.0, "600 K": 42.5, "1000 K": 55.0}, "isochoric_heat_capacity_J_per_K_mol_atoms": {"50 K": 3.6, "100 K": 11.6, "200 K": 19.8, "298 K": 22.4, "600 K": 24.3, "1000 K": 24.7}, "isochoric_specific_heat_at_298_K_J_per_g_K": 0.602, "mean_on_site_force_constant_N_per_m": {"Sc": 135, "S": 117}, "rms_displacement_along_one_axis_at_298_K_Å": {"Sc": 0.088, "S": 0.087}, "rms_displacement_along_one_axis_at_0_K_Å": {"Sc": 0.047, "S": 0.051}, "rms_displacement_by_axis_at_298_K_Å": {"Sc": {"c": 0.09, "perpendicular to c": 0.086}, "S": {"c": 0.09, "perpendicular to c": 0.085}}}, "measured": ["Measured on Sc2S3 (Fddd): standard entropy 29.5 cal/(mol K) (298 K).", "Measured on Sc2S3 (Fddd): standard entropy 24.7 J/(K·mol of atoms) (298 K)."], "ground_state": {"method": "r²SCAN", "program": "dft", "energy_above_hull_meV_per_atom": 22, "magnetic_order": "none"}, "notes_on_the_results": {"notes": ["The zone's boundary is listed only where a wave doubles the cell. The softest mode there has 52% of its kinetic energy on S and 48% on Sc, and moves the atoms mostly perpendicular to c. Sc moves furthest.", "The spectrum has no gap wider than 6 cm⁻¹.", "The remaining notes are on the crystal's structure and ground state.", "The crystal lies 22 meV per atom above another structure of this formula, one from the Materials Project in space group Fddd."]}, "run_times": {"this_property": ["r²SCAN single point, 13 runs (10 atoms, 128 k-points): 13 to 34 s each on 4 vCPUs (AMD EPYC), summing to 6.3 min.", "r²SCAN single point, 38 runs (20 atoms, 64 k-points): 14 to 19 s each on 16 vCPUs (AMD EPYC), summing to 10 min.", "r²SCAN DFPT permittivity and Born charges with their ground state (10 atoms, 81 k-points, further k-points of its own for the field's response): 19 s on 16 vCPUs (AMD EPYC).", "phonopy, phonon spectrum and thermal properties from given force constants (10 atoms): 4 s on 4 vCPUs (Intel Xeon).", "phonopy, phonon density of states from given force constants (10 atoms): 3 s on 4 vCPUs (Intel Xeon).", "phonopy, phonon dispersion from given force constants (10 atoms): 1 s on 4 vCPUs (Intel Xeon).", "Together these used 3.3 vCPU-hours."]}}